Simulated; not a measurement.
{"formula": "Ta2VS6", "space_group": "C2/m", "property": "altermagnetism and spin splitting", "method": {"name": "r²SCAN+rVV10", "program": "dft", "known_error": "Its classing of a given order agreed with a second analysis for all 137 antiferromagnets in our tests, so it is as sure as the calculated order and structure."}, "notes": ["The values leave out spin–orbit coupling.", "The remaining notes are on the crystal's structure and ground state.", "Without a U, r²SCAN+rVV10 can turn an insulating sulfide or selenide with moments into a metal, as r²SCAN did GaV₄S₈ in our tests, though most such metals had no gap in HSE06 either.", "r²SCAN+rVV10 can give a metal moments that are too large, or that the real one lacks, and can choose the wrong order."], "caution": "The crystal's structure or ground state is in some doubt; see the notes after the results.", "values": {"is_altermagnet": false, "largest_spin_moment_within_a_sphere_μB": 1.76}, "structure": {"cell": {"a": 15.62, "b": 3.401, "c": 7.135, "beta": 107.85}, "sites": [["Ta", "4i", 0.3484, 0, 0.6828], ["V", "2a", 0, 0, 0], ["S", "4i", 0.1634, 0, 0.0817], ["S", "4i", 0.1718, 0, 0.5768], ["S", "4i", 0.5034, 0, 0.754]], "relaxed_in": "r²SCAN+rVV10", "starting_structure": "a calculated one from the Alexandria database"}, "ground_state": {"method": "r²SCAN+rVV10", "program": "dft", "energy_above_hull_meV_per_atom": 0, "magnetic_order": "antiferromagnetic"}, "notes_on_the_results": {"notes": ["In the calculated order, spins are opposed in all of the V–V pairs at 3.40 Å. The real crystal's pattern can be another.", "It isn't an altermagnet, since a translation takes one spin's atoms to the other's, which makes the two spins' bands the same at every k-point. None of the orders that were searched is one.", "The remaining notes are on the crystal's structure and ground state.", "In its magnetic order, a distortion shifts atoms by up to 0.01 Å, which is averaged out in the structure that is given."]}}